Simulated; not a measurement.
{"material": "SrAl2", "space_group": "Fd-3m (227)", "method": "Plane-wave PAW DFT in our DFT code, on a perfect, fully ordered crystal, which may really be disordered, or stable only at another pressure or temperature. The main method, r²SCAN, relaxed it at 0 K within its space group, and searched its primitive cell for a lower electronic or magnetic state. Its Fermi surface is in r²SCAN, PBEsol, LAK (the meta-GGA of Lebeda, Aschebrock and Kümmel), HSE06 and r²SCAN with spin–orbit coupling, all from that structure and any moments, with no further search. Spin–orbit coupling is left out unless it's named. The interpolated bands were cut into sheets at a row of energies, for a thermal mean at 295 K, and Chambers's formula was summed over the electrons' semiclassical orbits on them, without magnetic breakdown. Except in any section on phonons, the scattering isn't calculated. Every state is assumed to have either the same mean free path λ or the same relaxation time, whose size then cancels from the weak-field Hall coefficient.", "definitions": "The Hall tensor R is that of E = (R B) × J, and is negative for electrons. Its mean is a third of its trace. The Hall density is 1/|eR|, from that mean, and counts the carriers only for a single round pocket. ρλ is the resistivity times an equal path, and its mean is that of the mean conductivity. The Hall mobility is the size of the mean R over the mean resistivity, so in an anisotropic metal it mixes directions. It's left out where the anisotropy is extreme, or puts it above the mobility for every choice of axes. The ballistic conductance is per area of the named plane. x lies along a, y in the plane of a and b, and z at right angles to both.", "tests": "Our tests, as shares of a Hall tensor's largest component (or of 0.5e-10 m³/C, if that is more), for assumed scattering: in the main method, finer meshes and sheets moved about 4,000 metals' tensors at 0 K by a median 0.3%, about one in 100 by over 10%, and the worst by 56%. Our own sum over the triangles stands in for the orbits where the usual sheets failed, where ρλ differs over tenfold between directions, or where the tensors at 0 and 295 K lie very far apart. In PBEsol, VASP with BoltzTraP2 repeated 131 cells of up to 8 atoms within a median 2.5% for equal paths and 5% for equal times, though a tenth were over about 20% off, and the worst 73%. The finer settings moved the mean transverse magnetoresistance at 100 T nm by a median 0.3% of itself and up to 20%, where it's over 0.001%. HSE06's k-mesh is twice as coarse as the others', and neither it nor the phonons' meshes were tested.", "lab_check": "Our Hall coefficients missed their lab check, which was fixed beforehand for equal paths. In 15 nonmagnetic compounds at room temperature, two of them silicides and none an aluminide, the main method's differed from the measured ones by a median 59%, with one sign wrong, and 5 of 14 elements' signs were wrong too. For equal times the compounds' differed by 57%, with no sign wrong. With the phonons' own scattering they differed by 39%, with no sign wrong, in the 14 that gave a value. Most of the measurements are of films or were read off figures, and three doubtful ones were left out. Other studies of three of our worst misses, which we looked for only afterwards, differ from those used by up to tenfold and lie nearer to ours, so these figures may overstate our errors up to twofold.", "series": ["The Al–Sr system: Hall coefficients", "Crystals in Fd-3m with 4 Al and 2 X in the primitive cell: Hall coefficients", "Crystals in Fd-3m with 2 Sr and 4 X in the primitive cell: Hall coefficients"], "doubts": ["Some of these results are doubtful; see the notes after them."], "with_the_phonons'_scattering": "Its phonons weren't calculated, so its stability is unchecked too.", "Hall_coefficient_at_295_K_for_assumed_scattering_1e-10_m3_C": {"r²SCAN": {"equal_mean_free_paths": 4.03, "equal_relaxation_times": 2.39}, "PBEsol": {"equal_mean_free_paths": 3.98, "equal_relaxation_times": 2.17}, "LAK": {"equal_mean_free_paths": 4.0, "equal_relaxation_times": 2.41}, "HSE06": {"equal_mean_free_paths": 3.95, "equal_relaxation_times": 2.33}, "r²SCAN with spin–orbit coupling": {"equal_mean_free_paths": 4.03, "equal_relaxation_times": 2.38}}, "its_mean_for_equal_paths": {"sign": "All 5 methods with a value have it positive, though they share that assumption.", "range_across_methods_1e-10_m3_C": 0.08, "as_percent_of_their_mean_size": 2.0}, "from_that_mean": {"r²SCAN": {"sign": "as of holes", "Hall_density_1e22_per_cm3": 1.55, "Hall_density_per_atom": 0.364, "Hall_mobility_for_each_nm_of_path_cm2_V_s": 3.03}, "PBEsol": {"sign": "as of holes", "Hall_density_1e22_per_cm3": 1.57, "Hall_density_per_atom": 0.368, "Hall_mobility_for_each_nm_of_path_cm2_V_s": 3.08}, "LAK": {"sign": "as of holes", "Hall_density_1e22_per_cm3": 1.56, "Hall_density_per_atom": 0.366, "Hall_mobility_for_each_nm_of_path_cm2_V_s": 3.01}, "HSE06": {"sign": "as of holes", "Hall_density_1e22_per_cm3": 1.58, "Hall_density_per_atom": 0.371, "Hall_mobility_for_each_nm_of_path_cm2_V_s": 3.02}, "r²SCAN with spin–orbit coupling": {"sign": "as of holes", "Hall_density_1e22_per_cm3": 1.55, "Hall_density_per_atom": 0.364, "Hall_mobility_for_each_nm_of_path_cm2_V_s": 3.03}}, "by_band_in_r²SCAN_for_equal_paths": {"about": "The bands near the Fermi level, upwards in energy, but for those with next to no part. Two that a screw axis sticks together on a face of the zone count as one.", "bands": [{"percent_of_the_conductivity": 8.8, "part_of_the_mean_Hall_coefficient_1e-10_m3_C": 1.1}, {"percent_of_the_conductivity": 56.1, "part_of_the_mean_Hall_coefficient_1e-10_m3_C": 4.84}, {"percent_of_the_conductivity": 22.8, "part_of_the_mean_Hall_coefficient_1e-10_m3_C": -1.15}, {"percent_of_the_conductivity": 12.3, "part_of_the_mean_Hall_coefficient_1e-10_m3_C": -0.763}]}, "magnetoresistance": {"about": "The rise of the resistivity in a field, in % and to no finer than 0.001, for equal paths. It depends only on the field times the path. A mean is over fields and currents along x, y and z. These values have no lab check.", "transverse_mean": {"r²SCAN": {"100 T nm": 1.3, "1000 T nm": 43.0}, "PBEsol": {"100 T nm": 1.4, "1000 T nm": 45.0}, "LAK": {"100 T nm": 1.3, "1000 T nm": 43.0}, "HSE06": {"100 T nm": 1.3, "1000 T nm": 43.0}, "r²SCAN with spin–orbit coupling": {"100 T nm": 1.3, "1000 T nm": 43.0}}, "longitudinal_mean": {"r²SCAN": {"100 T nm": 0.47, "1000 T nm": 9.4}, "PBEsol": {"100 T nm": 0.54, "1000 T nm": 11.0}, "LAK": {"100 T nm": 0.46, "1000 T nm": 9.2}, "HSE06": {"100 T nm": 0.48, "1000 T nm": 9.8}, "r²SCAN with spin–orbit coupling": {"100 T nm": 0.46, "1000 T nm": 9.4}}}, "Fermi_surface": {"r²SCAN": {"rho_lambda_1e-16_ohm_m2": 13.3, "mean_speed_1e5_m_s": 7.75, "ballistic_conductance_1e15_S_m2": {"(001)": 0.583, "(110)": 0.559, "(111)": 0.543}}, "PBEsol": {"rho_lambda_1e-16_ohm_m2": 12.9, "mean_speed_1e5_m_s": 7.15, "ballistic_conductance_1e15_S_m2": {"(001)": 0.598, "(110)": 0.576, "(111)": 0.559}}, "LAK": {"rho_lambda_1e-16_ohm_m2": 13.3, "mean_speed_1e5_m_s": 7.88, "ballistic_conductance_1e15_S_m2": {"(001)": 0.583, "(110)": 0.559, "(111)": 0.542}}, "HSE06": {"rho_lambda_1e-16_ohm_m2": 13.1, "mean_speed_1e5_m_s": 8.6, "ballistic_conductance_1e15_S_m2": {"(001)": 0.591, "(110)": 0.568, "(111)": 0.549}}, "r²SCAN with spin–orbit coupling": {"rho_lambda_1e-16_ohm_m2": 13.3, "mean_speed_1e5_m_s": 7.75, "ballistic_conductance_1e15_S_m2": {"(001)": 0.583, "(110)": 0.559, "(111)": 0.543}}}, "at_0_K": {"Hall_coefficient_1e-10_m3_C": {"r²SCAN": {"equal_mean_free_paths": 4.07, "equal_relaxation_times": 2.43}}, "largest_change_of_a_component_with_finer_meshes_and_sheets_in_r²SCAN": {"equal_mean_free_paths": {"1e-10_m3_C": 0.005, "percent_of_the_largest_component": 0.1}, "equal_relaxation_times": {"1e-10_m3_C": 0.005, "percent_of_the_largest_component": 0.2}}}, "copper_calculated_likewise": {"Hall_coefficient_at_295_K_1e-10_m3_C": {"with_the_phonons'_scattering": {"r²SCAN": -0.399, "PBEsol": -0.389, "RPBE": -0.477}, "equal_mean_free_paths": {"r²SCAN": -0.357, "PBEsol": -0.358, "LAK": -0.35, "HSE06": -0.375}, "equal_relaxation_times": {"r²SCAN": -0.452, "PBEsol": -0.453, "LAK": -0.444, "HSE06": -0.472}}, "transverse_magnetoresistance_at_100_T_nm_percent": {"r²SCAN": 0.027, "PBEsol": 0.027, "LAK": 0.027, "HSE06": 0.028}}, "structure_in_r²SCAN": {"conventional_cell": {"lengths_A": [8.2618, 8.2618, 8.2618], "angles_deg": [90.0, 90.0, 90.0]}, "primitive_vectors_A": [[0.0, 4.1309, 4.1309], [4.1309, 0.0, 4.1309], [4.1309, 4.1309, 0.0]], "fractional_sites": [["Sr", 0.75, 0.75, 0.75], ["Sr", 0.5, 0.5, 0.5], ["Al", 0.125, 0.125, 0.125], ["Al", 0.125, 0.125, 0.625], ["Al", 0.125, 0.625, 0.125], ["Al", 0.625, 0.125, 0.125]]}, "notes_on_the_results": {"doubts": ["In HSE06 the program warned of a possible lower state, with a gap or unpaired spins, though true metals can get that warning too. None was searched for."]}, "run_times": ["r²SCAN relaxation of the crystal, with a search for lower electronic states, in our DFT code (6 atoms): 25 s on 32 vCPUs (AMD EPYC).", "r²SCAN Fermi sheets at 295 K, with their orbits in a magnetic field, in our DFT code (6 atoms): 195 s on 16 vCPUs (Intel Xeon).", "r²SCAN Fermi sheets at 0 K, with their orbits in a magnetic field, in our DFT code, 2 runs (6 atoms): 12 to 69 s each on 16 vCPUs (AMD EPYC, Intel Xeon).", "PBEsol Fermi sheets at 295 K, with their orbits in a magnetic field, in our DFT code (6 atoms): 174 s on 16 vCPUs (Intel Xeon).", "LAK Fermi sheets at 295 K, with their orbits in a magnetic field, in our DFT code (6 atoms): 99 s on 16 vCPUs (Intel Xeon).", "HSE06 Fermi sheets at 295 K, with their orbits in a magnetic field, in our DFT code (6 atoms): 115 s on 16 vCPUs (Intel Xeon).", "r²SCAN with spin–orbit coupling Fermi sheets at 295 K, with their orbits in a magnetic field, in our DFT code (6 atoms): 253 s on 16 vCPUs (Intel Xeon)."]}